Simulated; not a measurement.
{"formula": "ZrNi4As2", "space_group": "P4_2/mnm", "property": "surface energy and work function", "of": {"face": "(1 1 0)", "terminations": ["Zr2As2, with 2 Ni at 1.27 Å beneath it as cut", "2 Ni, with Ni2As at 0.89 Å beneath it as cut"]}, "method": {"name": "r²SCAN on a slab", "program": "dft", "known_error": "In our r²SCAN tests on four faces of Fe and Ni, work functions were 0.25 to 1.0 eV too low, and Fe's mean surface energy matched measurement; other magnets' are untested."}, "notes": ["The slab was started in the crystal's magnetic order, and no other was tried at the face.", "The surface stress is rough: in our test on one face of a metal, it went from 0.8 to 1.9 N/m with the mesh and the thickness.", "The cut breaks 32.4 Zr–Ni (3.09 to 3.12 Å), 16.2 Ni–As (2.34 Å), 8.1 Zr–As (2.82 to 2.85 Å) and 5.4 Ni–Ni (2.53 Å) bonds per nm², for the two new faces together.", "The slab's two sides differ, so its energy and stress are their means, and any pair of numbers is in the order of the terminations.", "The slab is bare and stoichiometric. A learned potential (PET-OMat) chose its cut and starting positions, from which r²SCAN relaxed it, with its middle held. A reconstruction may have been missed, and no other thickness was tried."], "caution": "The crystal's structure or ground state is in some doubt; see the notes after the results.", "structure": {"cell": {"a": 7.037, "c": 3.719}, "sites": [["Zr", "2a", 0, 0, 0], ["Ni", "8i", 0.1559, 0.5895, 0], ["As", "4f", 0.2829, 0.2829, 0]], "relaxed_in": "r²SCAN", "starting_structure": "a calculated one from the Materials Project", "slab": {"atoms": 42, "thickness_A": 14.9, "surface_cell": {"a": 3.72, "b": 9.95, "gamma": 90.0}}}, "values": {"mean_surface_energy_J_per_m2": 1.63, "work_function_eV": [3.82, 4.42], "mean_tensile_surface_stress_averaged_over_directions_N_per_m": 2.7, "outer_atoms_move_out_from_slab_middle_A": [{"Zr": -0.27, "As": 0.22}, {"Ni": -0.28}]}, "ground_state": {"method": "r²SCAN", "program": "dft", "energy_above_hull_meV_per_atom": 0, "magnetic_order": "ferromagnetic", "kind_of_order_is_decided_in_this_method": false}, "notes_on_the_results": {"notes": ["Another cut of this face gives 1.62 J/m², as the mean of its two sides.", "The remaining notes are on the crystal's structure and ground state.", "The magnetic order is undecided, since the lowest states are too close to rank with confidence. DFT often gives a metal weak moments that the real one lacks, so this one's may not be real."]}, "run_times": {"this_property": ["The learned potential PET-OMat, first guess at the structure, which DFT may not use (14 atoms): 8 s on 4 vCPUs (AMD EPYC).", "The learned potential PET-OMat, screening and relaxations of candidate slabs, 3 runs (at most 96 atoms): from 70 s (1 face) to 4.5 min (11 faces) on 16 vCPUs (AMD EPYC), summing to 8.5 min.", "r²SCAN relaxation in a fixed cell, 5 runs (spin-polarised, cell with vacuum): from 1.9 min (28 atoms, 60 k-points, 5 steps) to 13 min (84 atoms, 25 k-points, 5 steps) on 16 vCPUs (AMD EPYC), summing to 38 min.", "r²SCAN single point, 13 runs: from 57 s (14 atoms, 1,134 k-points) to 16 min (84 atoms, 64 k-points, spin-polarised, cell with vacuum) on 16 vCPUs (AMD EPYC), summing to 44 min.", "Together these used 24 vCPU-hours.", "These runs were for 4 cuts of its faces together."]}}